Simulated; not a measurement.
{"formula": "Ca3BN2I3", "space_group": "R32", "property": "band gap under pressure", "method": {"name": "r²SCAN+rVV10, from cells of slightly less and more volume with the shape and atoms relaxed, at 0 K", "program": "dft", "known_error": "In our tests of r²SCAN on nine mostly stiff crystals without moments, the gap's dE/d ln V was on average 1.0 eV from the measured one and its dE/dP 7 meV per GPa, though a soft crystal's error per GPa can be many times that."}, "notes": ["The slopes leave out spin–orbit coupling, which can change them.", "The remaining notes are on the crystal's structure and ground state.", "The gap in r²SCAN+rVV10 is typically 20 to 30% too narrow, by our tests."], "values": {"gap_slope_with_pressure_meV_per_GPa": 56.5, "gap_slope_with_log_volume_eV": -1.46, "least_direct_gap_slope_with_log_volume_eV": -2.15, "hydrostatic_bulk_modulus_GPa": 25.9}, "structure": {"cell": {"a": 16.615, "c": 12.334}, "sites": [["Ca", "9d", 0.5141, 0, 0], ["Ca", "9d", 0.7227, 0, 0], ["Ca", "18f", 0.0646, 0.9117, 0.6777], ["B", "3b", 0, 0, 0.5], ["B", "9e", 0.7644, 0, 0.5], ["N", "6c", 0, 0, 0.391], ["N", "18f", 0.0015, 0.7639, 0.3919], ["I", "9e", 0.2291, 0, 0.5], ["I", "9e", 0.4999, 0, 0.5], ["I", "18f", 0.084, 0.1791, 0.1477]], "relaxed_in": "r²SCAN+rVV10", "starting_structure": "a calculated one from the Materials Project"}, "ground_state": {"method": "r²SCAN+rVV10", "program": "dft", "energy_above_hull_meV_per_atom": 0, "band_gap_eV": 4.07, "band_gap_with_spin_orbit_eV": 4.03, "magnetic_order": "none"}, "notes_on_the_results": {"notes": ["With 2% less and more volume (steps of 0.02 in ln V), and the shape and atoms relaxed, the pressure changes by +0.55 and −0.48 GPa, which is a bulk modulus of 25.9 GPa. Each 1% of volume changes a by 0.30% and c by 0.40%.", "The r²SCAN+rVV10 gap changes by +28 meV when squeezed and by −30 meV when stretched, so dE/d ln V is −1.46 eV and dE/dP is 56.5 meV per GPa.", "The least direct gap changes by +42 meV when squeezed and by −44 meV when stretched, so its dE/d ln V is −2.15 eV and its dE/dP is 83.1 meV per GPa."]}, "run_times": {"this_property": ["r²SCAN+rVV10 relaxation in a fixed cell, 5 runs (36 atoms, 54 k-points): from 47 s (3 steps) to 2.2 min (4 steps) on 16 vCPUs, summing to 6.8 min.", "r²SCAN+rVV10 single point with band energies, 3 runs (36 atoms, 3×3×3 k-mesh, bands at 26 k-points): 41 to 69 s each on 16 vCPUs (AMD EPYC), summing to 2.6 min.", "Together these used 2.5 vCPU-hours."]}}